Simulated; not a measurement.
{"formula": "Tl2Ni2TeO6", "space_group": "C2/m", "property": "Bader charges", "method": {"name": "r²SCAN+U (U = 2.4 eV on Ni), with Bader's analysis of the density", "program": "our DFT code", "known_error": "In our tests on over 100 crystals, our DFT code's and VASP's mean charges of an element differed by 0.01 e in the median, and by about 0.3 e at most, in perchlorates, where our DFT code's match a calculation with all the electrons."}, "notes": ["A Bader charge is not an oxidation state: in a salt it's usually smaller, and in an alloy it also counts how the atoms share the space.", "Our own script averages the atoms' charges, and gives any maximum of the density on a bond between two like atoms of a non-metal or metalloid to those atoms.", "The values leave out spin–orbit coupling.", "The remaining notes are on the crystal's structure and ground state.", "In our tests on oxides of divalent Mn or Ni, the gap in r²SCAN with a U was mostly too narrow, by up to 1.8 eV.", "With spin–orbit coupling a gap in r²SCAN+U is usually too narrow, so it needn't be nearer the real one than the gap without.", "r²SCAN+U can choose the wrong magnetic order, or give one to a crystal that really has none."], "values": {"mean_charges_e": {"Tl": 0.76, "Ni": 1.31, "Te": 3.31, "O": -1.24}, "mean_basin_volumes_Å3": {"Tl": 25.4, "Ni": 9.2, "Te": 8.8, "O": 13.2}}, "structure": {"cell": {"a": 5.32, "b": 9.175, "c": 6.824, "beta": 107.45}, "sites": [["Tl", "4g", 0, 0.1712, 0], ["Ni", "4h", 0, 0.3334, 0.5], ["Te", "2c", 0, 0, 0.5], ["O", "4i", 0.2493, 0, 0.3402], ["O", "8j", 0.2158, 0.1559, 0.6596]], "relaxed_in": "r²SCAN+U (U = 2.4 eV on Ni)", "starting_structure": "a calculated one from the Alexandria database"}, "ground_state": {"method": "r²SCAN+U", "program": "our DFT code", "energy_above_hull_meV_per_atom": 15, "magnetic_order": "antiferromagnetic"}, "run_times": {"this_property": ["Our DFT code, r²SCAN+U single point with Bader charges (22 atoms, 147 k-points, spin-polarised): 58 s on 16 vCPUs (Intel Xeon)."]}}